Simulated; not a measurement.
{"formula": "In6S7", "space_group": "P2_1/m", "property": "an insulator's band gap by Slater's half-occupation idea, a semilocal stand-in for GW", "method": {"name": "the DFT-1/2 method, starting from the crystal as relaxed in r²SCAN", "program": "VASP 6.6.1; Quantum ESPRESSO 7.5 for the free atoms' tabulated potentials", "run_in": "PBEsol-1/2", "in_general": "Ferreira, Marques and Teles's method (2008) adds to PBEsol the change in an atom's potential on losing half an electron, cut off to give the widest gap. It is self-consistent, without spin–orbit coupling. Against Tran and Blaha's measured gaps (2017), ours average 0.3 eV too wide for 32 semiconductors (at worst 1.0), and too narrow for five wide-gap oxides (0.5), seven wide-gap halides (1.0), and copper(I) oxide and halides (0.9). Quantum ESPRESSO's atomic code gives that change in the potential, and VASP the levels. Our own scripts trim the change, add it to the PAW data, choose the shells and radii, and find the band edges.", "caveats": ["Its base functional and its rule for d shells were kept here partly because the alternatives overshot measured gaps further, and this crystal may have been among those compared."]}, "caution": "Some of these results are doubtful; see the notes after them.", "values": {"band_gap_in_PBEsol-1/2_in_eV": 1.01, "excess_of_the_least_direct_gap_over_the_band_gap_in_PBEsol-1/2_in_eV": 0.07}, "structure": {"cell": {"a": 9.168, "b": 3.906, "c": 17.39, "beta": 101.98}, "sites": [["In", "2e", 0.0239, 0.25, 0.1035], ["In", "2e", 0.0711, 0.25, 0.6238], ["In", "2e", 0.327, 0.25, 0.9689], ["In", "2e", 0.4719, 0.25, 0.7768], ["In", "2e", 0.6442, 0.25, 0.4531], ["In", "2e", 0.8172, 0.25, 0.6875], ["S", "2e", 0.1163, 0.25, 0.8485], ["S", "2e", 0.1671, 0.25, 0.4971], ["S", "2e", 0.2381, 0.25, 0.2286], ["S", "2e", 0.537, 0.25, 0.0894], ["S", "2e", 0.5583, 0.25, 0.5898], ["S", "2e", 0.7511, 0.25, 0.324], ["S", "2e", 0.8313, 0.25, 0.9675]], "relaxed_in": "r²SCAN", "starting_structure": "a measured one from the Crystallography Open Database"}, "notes_on_the_results": {"notes": ["Band gap in PBEsol-1/2, by VASP, on the structure that r²SCAN gave: 1.01 eV, indirect, from the zone-boundary point k = (0, 0, 0.5) to a point near k = (0, 0.48, 0). The least direct gap is 1.07 eV, at the zone-boundary point k = (0, 0, 0.5). Here k is in the reciprocal axes of the conventional cell.", "In plain PBEsol, the valence top's projection on the atoms' orbitals is 50% S p and 32% In s. Half an electron was taken from each of S 3p and In 5s.", "The radii were scanned on a coarser k-mesh, where plain PBEsol gives a gap of 0.24 eV. Each shell was scanned with the other kept shells corrected. With S 3p's potential cut off at 1.33, 1.56 and 1.83 Å, the gap is 0.94, 1.05 and 1.04 eV, against 0.46 without it, so 1.66 Å was taken, at the peak of a curve through those. With In 5s's potential cut off at 2.37 and 2.78 Å, the gap is 1.05 and 1.07 eV, against 0.65 without it, so 2.78 Å was taken, though that is the largest radius that was tried.", "With the correction, the projection is 51% S p and 36% In s at the valence top, and 51% In s and 29% S p at the conduction bottom. Both edges have much S p in them. The correction lowers all of a shell's orbitals alike, so the method is unreliable for such a gap.", "Band gap in r²SCAN itself, by our DFT code in the ground state: 0.46 eV, direct, at the zone-boundary point k = (0, 0, 0.5)."], "on_the_method": {"caveats": ["With the correction, the projection is 51% S p and 36% In s at the valence top, and 51% In s and 29% S p at the conduction bottom. Both edges have much S p in them. The correction lowers all of a shell's orbitals alike, so the method is unreliable for such a gap."]}}, "run_times": {"this_calculation": ["VASP, PBEsol-1/2 ground state and band-edge search, with the coarser runs that choose the correction (26 atoms, 36 k-points): 82 min on 16 vCPUs (Intel Xeon)."]}}